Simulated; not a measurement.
{"formula": "BaPb2O2Te", "space_group": "P2_1/m", "property": "electric field gradients and quadrupole couplings", "method": {"name": "r²SCAN+rVV10", "program": "dft", "known_error": "In our tests on 74 crystals, 83 quadrupole couplings of various elements lay typically 10% from the measured ones, and within 25% four times in five, though small ones can be far off."}, "notes": ["The gradients are for atoms at rest. Vzz is the tensor's principal value of largest size. A coupling is the size of eQVzz/h, for the isotope's tabulated quadrupole moment Q (Stone, IAEA, INDC(NDS)-0833, 2021). A site's number counts its element's sites in the structure's order.", "Spin–orbit coupling is left out, which can move the gradients at and beside Pb and Te. In our tests it moved some heavy elements' by next to nothing, and Bi's in Bi₂Se₃ by over half.", "We haven't compared a gradient at Pb1 and Pb2 with measurement, so the known error doesn't cover it.", "The remaining notes are on the crystal's structure and ground state.", "Without spin–orbit coupling, the gap in r²SCAN+rVV10 of a compound of Pb, Bi or Po can be far wider than the real one, as it is in PbTe and Bi₂Te₃.", "With spin–orbit coupling a gap in r²SCAN+rVV10 is usually too narrow, so it needn't be nearer the real one than the gap without."], "structure": {"cell": {"a": 7.208, "b": 6.157, "c": 7.301, "beta": 103.8}, "sites": [["Ba", "2e", 0.1696, 0.25, 0.435], ["Pb", "2e", 0.0929, 0.25, 0.9129], ["Pb", "2e", 0.6395, 0.25, 0.1919], ["O", "4f", 0.1306, 0.5039, 0.7144], ["Te", "2e", 0.6552, 0.25, 0.7606]], "relaxed_in": "r²SCAN+rVV10", "starting_structure": "a calculated one from the Alexandria database"}, "values": {"sites": {"Ba": {"Vzz_1e21_V_per_m2": 5.67, "asymmetry": 0.02, "isotope": "137Ba", "quadrupole_coupling_size_MHz": 32.4, "highest_NQR_line_MHz": 16.2}, "Pb1": {"Vzz_1e21_V_per_m2": -33.9, "asymmetry": 0.57}, "Pb2": {"Vzz_1e21_V_per_m2": -29.6, "asymmetry": 0.54}, "O": {"Vzz_1e21_V_per_m2": 6.05, "asymmetry": 0.73, "Vzz_axis": "at 27° to its shortest bond (to Pb)", "isotope": "17O", "quadrupole_coupling_size_MHz": 3.74, "highest_NQR_line_MHz": 1.04}, "Te": {"Vzz_1e21_V_per_m2": -16.6, "asymmetry": 0.28}}}, "ground_state": {"method": "r²SCAN+rVV10", "program": "dft", "energy_above_hull_meV_per_atom": 0, "magnetic_order": "none"}, "notes_on_the_results": {"notes": ["By Löwdin's projections, O's p orbital along the axis of Vzz holds 1.54 electrons, and the two across it 1.72 each on average. These counts move charge from anions to cations, so they compare only between sites with like neighbours, and to about 0.03 electron. In our tests an imbalance of under 0.2 electron followed the gradient poorly."]}, "run_times": {"this_property": ["r²SCAN+rVV10 single point with electric field gradients (12 atoms, 120 k-points): 8 s on 16 vCPUs (AMD EPYC).", "r²SCAN+rVV10 single point (12 atoms, 120 k-points): 9 s on 16 vCPUs (AMD EPYC).", "Together these used 4.5 vCPU-minutes."]}}